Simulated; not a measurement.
{"formula": "Ba2GaGeN", "space_group": "P2_1/m", "property": "point defect", "of": {"defect": "V on Ga's site"}, "method": {"name": "HSE06 supercell at one k-point, with the atoms held where r²SCAN+rVV10 left them after a search in PBEsol, and corrected for its size", "program": "VASP 6.6.1, with our DFT code for the band gap and the permittivities, and pydefect 0.10.1 for the correction", "known_error": "Twelve levels of V to Ni in five semiconductors, none an oxide or halide, lay 0.2 eV too near the valence band on average and up to 0.75; those tests had no host whose gap r²SCAN closes."}, "notes": ["Only the nearest neighbours are listed, so longer bonds may be left out."], "caution": "Some of these results are doubtful; see the notes after them.", "structure": {"cell": {"a": 7.246, "b": 4.184, "c": 9.265, "beta": 108.86}, "sites": [["Ba", "2e", 0.1887, 0.25, 0.3819], ["Ba", "2e", 0.2033, 0.25, 0.9609], ["Ga", "2e", 0.5398, 0.25, 0.754], ["Ge", "2e", 0.6575, 0.25, 0.297], ["N", "2e", 0.8146, 0.25, 0.8281]], "relaxed_in": "r²SCAN+rVV10", "starting_structure": "a measured one from the Crystallography Open Database"}, "values": {"host_band_gap_eV": 0.38, "stable_charges": [1, 0], "further_charges_may_be_stable": true, "transition_levels": [{"charges": "+1/0", "above_valence_band_eV": null, "below_conduction_band_eV": null}]}, "ground_state": {"method": "r²SCAN+rVV10", "program": "our DFT code", "energy_above_hull_meV_per_atom": 0, "magnetic_order": "none"}, "notes_on_the_results": {"notes": ["Charges from +2 to 0 were calculated, in a supercell of 50 atoms whose images lie 10.6 Å apart. There, at one mean-value k-point, away from Γ, VASP relaxed 15 defect structures with PBEsol, and then, with r²SCAN+rVV10, the best at each charge that the defect held. A relaxation stops, often at its first step in the second functional, once it is predicted to gain under 4 meV more in the first or 8 meV in the second, and that gain is counted. One that runs out of steps may have up to 50 meV left. The size correction (after Kumagai and Oba) uses a static permittivity of 16 to 39 by axis, from our DFT code's perturbation theory with r²SCAN. That functional gives this crystal a direct gap of only 0.51 eV, so the permittivity is a rough one, from a coarse k-mesh that avoids the points of high symmetry.", "VASP then ran HSE06 on three of the defect's structures and on the perfect cell, with the atoms held. Those are the states that were stable in r²SCAN or might become so, with any other spin that lay lowest in PBEsol but that neither of the two could hold, and the hybrid hasn't tested any other charge. The valence-band top is the perfect cell's highest level, moved by r²SCAN's step from its k-point to the true top, and the gap of 0.4 eV is HSE06's by our DFT code.", "A carrier that is widely spread in r²SCAN isn't shown to be localised in the hybrid. In so small a cell its exchange with itself and the size correction then make its level too deep, so that isn't settled.", "As the Fermi level rises through the gap, the defect's charge goes from +1 to 0. (+1/0) isn't settled, and came out 0.15 eV above the valence-band top and 0.23 eV below the conduction-band bottom. No negative state was found to be stable in the gap.", "Counting from the valence-band top, the study from r²SCAN+rVV10's energies, in the same gap, has (+1/0) not settled.", "At a charge of +1, with one unpaired electron and 77% of the atoms' spin on one V, it has 1 N at 1.73 Å and 2 Ge at 2.47 Å, where Ga had 1 N at 1.89 Å and 2 Ge at 2.49 Å. At a charge of 0, with two unpaired electrons and 80% of the atoms' spin on one V, it has 1 N at 1.74 Å and 2 Ge at 2.48 Å, where Ga had 1 N at 1.89 Å and 2 Ge at 2.49 Å.", "At a charge of 0, HSE06 leaves a force of 0.8 eV/Å, net of any in the perfect cell, on an atom, so that state might gain up to some tenths of an eV by relaxing.", "Where V has a partly filled d or f shell, its levels are less sure, since its structures and spins come from semilocal functionals, and a hybrid too can misplace such a shell. No run was made at a negative charge, since the search stops where PBEsol shows no level of the defect's own for more electrons, so such a state isn't ruled out.", "In r²SCAN+rVV10 the crystal's bands meet or nearly do, so its step to the valence-band top is rough.", "The remaining notes are on the crystal's structure and ground state.", "In r²SCAN+rVV10, a gap as narrow as this crystal's is often half the real one, or less."]}, "run_times": {"this_property": ["Our DFT code, r²SCAN single point, 2 runs (10 atoms): 8 s (36 k-points) and 14 s (144 k-points) on 4 vCPUs (AMD EPYC).", "Our DFT code, r²SCAN single point with band energies (10 atoms, 96 k-points, bands at 160 k-points): 14 s on 16 vCPUs (AMD EPYC).", "Our DFT code, r²SCAN single point with band energies, 2 runs (10 atoms, 96 k-points): 13 s (bands at 15 k-points) and 14 s (bands at 22 k-points) on 4 vCPUs (AMD EPYC).", "Our DFT code, HSE06 single point with band energies, 4 runs (10 atoms, 70 k-points): from 3.0 min (bands at 2 k-points) to 6.0 min (bands at 14 k-points) on 16 vCPUs (AMD EPYC), summing to 18 min.", "Our DFT code, r²SCAN single point with band energies (10 atoms, 72 k-points, bands at 4 k-points): 13 s on 4 vCPUs (AMD EPYC).", "Our DFT code, r²SCAN DFPT permittivity and Born charges with their ground state (10 atoms, 36 k-points): 2.1 min on 16 vCPUs (AMD EPYC).", "Our DFT code, r²SCAN DFPT Γ-point phonons with their ground state (10 atoms, 36 k-points): 7.4 min on 16 vCPUs (AMD EPYC).", "pydefect, finite-size charge corrections, 13 runs: 2 to 3 s each on 4 vCPUs (AMD EPYC), summing to 35 s.", "Its runs, timed or not, include those on the perfect crystal, and the semilocal search for the defect's structures."]}}